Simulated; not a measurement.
{"formula": "SrY2Si3O10", "space_group": "P-1", "property": "point defect", "of": {"defect": "Al on Si's site", "site": ["Si", "2i", 0.1651, 0.8583, 0.3319]}, "method": {"name": "HSE06 supercell at one k-point, with the atoms held where r²SCAN left them after a search in PBEsol, and corrected for its size", "program": "VASP 6.6.1, with our DFT code for the band gap and the permittivities, and pydefect 0.10.1 for the correction", "known_error": "Only two deep acceptors' levels were checked, which were 0.06 and 0.13 eV deeper than measured; it binds localised holes less deeply than our study in r²SCAN, by up to 2 eV in the widest gaps."}, "notes": ["Only the nearest neighbours are listed, so longer bonds may be left out.", "The remaining notes are on the crystal's structure and ground state.", "The gap in r²SCAN is typically 20 to 30% too narrow, by our tests."], "caution": "Some of these results are doubtful; see the notes after them.", "structure": {"cell": {"a": 6.763, "b": 6.901, "c": 9.281, "alpha": 72.31, "beta": 86.39, "gamma": 88.05}, "sites": [["Sr", "2i", 0.0977, 0.4057, 0.3179], ["Y", "2i", 0.3406, 0.237, 0.6903], ["Y", "2i", 0.3609, 0.7458, 0.9927], ["Si", "2i", 0.1651, 0.8583, 0.3319], ["Si", "2i", 0.1726, 0.2272, 0.0412], ["Si", "2i", 0.3791, 0.755, 0.6273], ["O", "2i", 0.0303, 0.2781, 0.618], ["O", "2i", 0.0329, 0.7088, 0.0371], ["O", "2i", 0.1153, 0.0855, 0.2195], ["O", "2i", 0.2397, 0.8859, 0.4883], ["O", "2i", 0.2698, 0.5445, 0.7169], ["O", "2i", 0.3184, 0.3994, 0.0656], ["O", "2i", 0.3226, 0.1029, 0.9546], ["O", "2i", 0.3308, 0.7427, 0.2506], ["O", "2i", 0.3862, 0.8945, 0.7404], ["O", "2i", 0.4116, 0.2929, 0.4482]], "relaxed_in": "r²SCAN", "starting_structure": "a measured one from the Crystallography Open Database"}, "values": {"host_band_gap_eV": 6.82, "stable_charges": [0, -1], "further_charges_may_be_stable": true, "transition_levels": [{"charges": "0/-1", "above_valence_band_eV": 0.71, "below_conduction_band_eV": 6.11}]}, "ground_state": {"method": "r²SCAN", "program": "our DFT code", "energy_above_hull_meV_per_atom": 0, "magnetic_order": "none"}, "notes_on_the_results": {"notes": ["Charges from +1 to −1 were calculated, in a supercell of 64 atoms whose images lie 9.5 Å apart. There, at one mean-value k-point, away from Γ, VASP relaxed eleven defect structures with PBEsol, and then, with r²SCAN, the best at each charge that the defect held. A relaxation stops, often at its first step in the second functional, once it is predicted to gain under 4 meV more in the first or 8 meV in the second, and that gain is counted. One that runs out of steps may have up to 50 meV left. The size correction (after Kumagai and Oba) uses a static permittivity of 8.7 to 11.2 by axis. Of three sites it is on the one that is lowest at a charge of −1, by 0.15 and 0.52 eV in PBEsol. Its other charges were started only there, and on another site its levels may differ.", "VASP then ran HSE06 on three of the defect's structures and on the perfect cell, with the atoms held. Those are the states that were stable in r²SCAN or might become so, and the hybrid hasn't tested any other charge. The valence-band top is the perfect cell's highest level, moved by r²SCAN's step from its k-point to the true top, and the gap of 6.8 eV is HSE06's by our DFT code.", "As the Fermi level rises through the gap, the defect's charge goes from 0 to −1. (0/−1) lies 0.71 eV above the valence-band top and 6.11 eV below the conduction-band bottom. No positive state was found to be stable in the gap (but no starting structure put a second hole into the first one's distortion).", "Counting from the valence-band top, the study from r²SCAN's energies, in the same gap, has (0/−1) at 1.53 eV. That study's energy at a charge of 0 isn't plain r²SCAN's, whose self-interaction tends to spread a carrier. The trapped hole's energy is taken from its orbital, as calculated in the same structure without that carrier.", "At a charge of −1, it has 4 O at 1.73 to 1.76 Å, where Si had 4 O at 1.61 to 1.64 Å. At a charge of 0, with one unpaired electron and 69% of the atoms' spin on one O, it has 4 O at 1.72 to 1.77 Å, where Si had 4 O at 1.61 to 1.64 Å.", "With self-interaction taken out, the study in r²SCAN traps a hole 1.53 eV from the valence-band top, at a charge of 0. Methods can differ by half an eV or more on such a carrier, even on one structure.", "HSE06 often makes so wide a gap too narrow, by a few tenths of an eV or, in the widest, by over 2 eV, so levels may lie further from one edge or both than is given, and one just inside the true gap may be missed."]}, "run_times": {"this_property": ["Our DFT code, r²SCAN single point (32 atoms, 24 k-points): 6 s on 16 vCPUs (AMD EPYC).", "Our DFT code, HSE06 single point with band energies (32 atoms, 18 k-points, bands at 1 k-point): 2.8 min on 16 vCPUs (AMD EPYC).", "Our DFT code, r²SCAN single point with band energies (32 atoms, 54 k-points, bands at 4 k-points): 13 s on 16 vCPUs (Intel Xeon).", "Our DFT code, r²SCAN DFPT Γ-point phonons, permittivity and Born charges with their ground state (32 atoms, 24 k-points, further k-points of its own for the field's response): 86 s on 16 vCPUs (AMD EPYC).", "pydefect, finite-size charge corrections, 23 runs: 2 to 3 s each on 4 vCPUs, summing to 53 s.", "Its runs, timed or not, include those on the perfect crystal, and the semilocal search for the defect's structures."]}}